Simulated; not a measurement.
{"formula": "FeCo2", "space_group": "I4/mmm", "property": "magnetic moments under pressure", "method": {"name": "r²SCAN, from cells of slightly less and more volume with the shape and atoms relaxed, at 0 K", "program": "dft", "known_error": "In our tests of r²SCAN on three strongly magnetic metals, the net moment's fall with pressure was within 12% of the measured one in two of them, but three times too small in YFe₂, and in 29 crystals whose d ln m/d ln V was 1 or more, another meta-GGA found no magnetic order in half, and typically differed by a factor of two in the rest."}, "notes": ["The remaining notes are on the crystal's structure and ground state.", "r²SCAN puts the magnetic metals Cr, Fe and Co too low in energy beside many of their compounds, so one that has been made can seem unstable, most of all where that element is among its competing phases.", "r²SCAN can give a metal moments that are too large, or that the real one lacks, and can choose the wrong order."], "values": {"log_moment_slope_with_log_volume": 0.34, "hydrostatic_bulk_modulus_GPa": 205}, "structure": {"cell": {"a": 2.82, "c": 8.486}, "sites": [["Fe", "2a", 0, 0, 0], ["Co", "4e", 0, 0, 0.3341]], "relaxed_in": "r²SCAN", "starting_structure": "a calculated one from the Alexandria database"}, "ground_state": {"method": "r²SCAN", "program": "dft", "energy_above_hull_meV_per_atom": 7, "magnetic_order": "ferromagnetic"}, "notes_on_the_results": {"notes": ["With 2% less and more volume (steps of 0.02 in ln V), and the shape and atoms relaxed, in the same magnetic order, the pressure changes by +4.31 and −3.88 GPa, which is a bulk modulus of 205 GPa. Each 1% of volume changes a by 0.33% and c by 0.33%.", "The integral of the spin density's size, which is 2.46 μB per atom, changes by −0.67% when squeezed and by +0.70% when stretched, so d ln m/d ln V is 0.34. The net moment changes by −0.027 and +0.031 μB per formula unit."]}, "run_times": {"this_property": ["r²SCAN relaxation in a fixed cell, 7 runs (3 atoms, 6,561 k-points, spin-polarised): from 8 s (1 step) to 17 s (3 steps) on 16 vCPUs (AMD EPYC), summing to 80 s."]}}